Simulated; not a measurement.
{"formula": "InSn2Bi", "space_group": "Pmmn", "property": "electric field gradients and quadrupole couplings", "method": {"name": "r²SCAN+rVV10", "program": "dft", "known_error": "In our tests on 74 crystals, 83 quadrupole couplings of various elements lay typically 10% from the measured ones, and within 25% four times in five, though small ones can be far off."}, "notes": ["The gradients are for atoms at rest. Vzz is the tensor's principal value of largest size. A coupling is the size of eQVzz/h, for the isotope's tabulated quadrupole moment Q (Stone, IAEA, INDC(NDS)-0833, 2021, and for Bi arXiv:2503.19488). A site's number counts its element's sites in the structure's order. The gradients are calculated with harder PAW data than usual, which can change the gradients at elements other than Bi by about a tenth.", "Spin–orbit coupling is left out, which can move the gradients at and beside In, Sn and Bi. In our tests it moved some heavy elements' by next to nothing, and Bi's in Bi₂Se₃ by over half."], "caution": "Some of these results are doubtful; see the notes after them.", "values": {"sites": {"In": {"Vzz_1e21_V_per_m2": -4.04, "asymmetry": 0.22, "isotope": "115In", "quadrupole_coupling_size_MHz": 75.5, "highest_NQR_line_MHz": 12.5}, "Sn1": {"Vzz_1e21_V_per_m2": -11.3, "asymmetry": 0.04}, "Sn2": {"Vzz_1e21_V_per_m2": 5.69, "asymmetry": 0.86}, "Bi": {"Vzz_1e21_V_per_m2": -36.3, "asymmetry": 0.47, "Vzz_axis": "along b (towards a neighbouring In)", "isotope": "209Bi", "quadrupole_coupling_size_MHz": 371, "highest_NQR_line_MHz": 60.7}}}, "structure": {"origin_choice": 2, "cell": {"a": 3.284, "b": 6.121, "c": 11.2}, "sites": [["In", "2a", 0.25, 0.25, 0.134], ["Sn", "2a", 0.25, 0.25, 0.6181], ["Sn", "2b", 0.25, 0.75, 0.6238], ["Bi", "2b", 0.25, 0.75, 0.1221]], "relaxed_in": "r²SCAN+rVV10", "starting_structure": "a calculated one from the Alexandria database"}, "ground_state": {"method": "r²SCAN+rVV10", "program": "dft", "energy_above_hull_meV_per_atom": 68, "magnetic_order": "none"}, "notes_on_the_results": {"notes": ["By Löwdin's projections, Bi's p orbital along the axis of Vzz holds 1.12 electrons, and the two across it 0.99 each on average. These counts move charge from anions to cations, so they compare only between sites with like neighbours, and to about 0.03 electron. In our tests an imbalance of under 0.2 electron followed the gradient poorly.", "At In, Sn1 and Sn2, a coarser mesh of k-points may change the gradient by up to a quarter, or by 0.04 × 10²¹ V/m² where it is small.", "Where the asymmetry is near 1, Vzz's sign and axis say little.", "The remaining notes are on the crystal's structure and ground state.", "The crystal's relaxation began in space group P2_1/m with 8 atoms in the primitive cell, and ended within 0.03 Å of the higher symmetry of space group Pmmn."]}, "run_times": {"this_property": ["r²SCAN+rVV10 single point with electric field gradients, 2 runs (8 atoms, 800 eV cutoff): 47 s (864 k-points) and 89 s (1,800 k-points) on 16 vCPUs (AMD EPYC).", "r²SCAN+rVV10 single point (8 atoms, 396 k-points): 13 s on 16 vCPUs (AMD EPYC).", "Together these used 40 vCPU-minutes."]}}